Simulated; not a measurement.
{"formula": "ZrTi2Pd4P4", "space_group": "Pm", "property": "optical response and colour of a metal", "method": {"name": "r²SCAN", "program": "dft", "known_error": "In our tests on 21 metals, its reflectance near 633 nm missed the measured one by 4 percentage points in the median, but by 19 to 28 in copper, TiN and AuAl₂, and in an earlier test by 38 in VN."}, "notes": ["The spectrum is that of independent particles, without local fields or spin–orbit coupling. The free electrons' damping isn't calculated, but taken as 0.1 eV. The transitions between bands are smeared by 0.1 eV, and their lifetimes, which would smooth peaks and dips, are left out.", "A reflectance is a flat surface's at normal incidence, and the colour is that of its mirror reflection in daylight. They and ε are means over polarisations. The film is free-standing and has that mean ε, and the sunlight is AM1.5G. The sphere is far smaller than the wavelength, and a value for a range is a mean over photon energy."], "caution": "Some of these results are doubtful; see the notes after them.", "structure": {"cell": {"a": 6.299, "b": 3.743, "c": 7.376, "beta": 90.88}, "sites": [["Zr", "1a", 0, 0, 0], ["Ti", "1b", 0.0747, 0.5, 0.3684], ["Ti", "1b", 0.5709, 0.5, 0.5079], ["Pd", "1a", 0.3908, 0, 0.2465], ["Pd", "1a", 0.8948, 0, 0.6219], ["Pd", "1b", 0.191, 0.5, 0.7435], ["Pd", "1b", 0.6782, 0.5, 0.116], ["P", "1a", 0.3007, 0, 0.5581], ["P", "1a", 0.7889, 0, 0.3145], ["P", "1b", 0.2823, 0.5, 0.0666], ["P", "1b", 0.7627, 0.5, 0.7993]], "relaxed_in": "r²SCAN", "starting_structure": "a calculated one from the Open Quantum Materials Database"}, "values": {"unscreened_plasma_energy_of_free_electrons_eV": null, "polarisation_of_plasmon_and_onset": "none, as they are those of the mean ε", "lowest_plasmon_eV": null, "interband_onset_eV": null, "reflectance_percent": {"450 nm": 49, "550 nm": 50, "633 nm": 52, "650 nm": 53}, "permittivity_at_633_nm": {"ε1": 4.6, "ε2": 22}, "interband_ε2": {"0.5 eV": 28, "0.75 eV": 29, "1 eV": 32, "1.25 eV": 30, "1.5 eV": 26, "2 eV": 21, "3 eV": 14, "5 eV": 7.4}, "colour_CIELAB": {"L*": 76, "a*": 0, "b*": 2, "C*": 2}, "sunlight_absorbed_by_an_opaque_piece_percent": 47, "daylight_through_a_10_nm_film_percent": 23, "width_of_hyperbolic_range_eV": 0.0, "absorption_of_a_small_sphere_in_water_um2_per_um3": {"400 to 700 nm": 13, "700 to 1350 nm": 3.8}, "mean_interband_ε2_from_800_to_2500_nm": 30}, "ground_state": {"method": "r²SCAN", "program": "dft", "energy_above_hull_meV_per_atom": 31, "magnetic_order": "none"}, "notes_on_the_results": {"notes": ["In this method it is a semimetal, whose few free carriers depend on how the Fermi level is smeared. Their plasma energy comes out about 1.0 eV (1.3 at 26° from a, 0.9 along b and 0.8 at 25° from c), which is too rough to count as a value, and the plasmon gets none either.", "Up to 8 eV, the mean ε₂ of the transitions between bands has a local peak of 33 at 0.9 eV. It is already over 1 at 0.3 eV, the lowest energy that is looked at, so no onset is given.", "At 633 nm, depending on the polarisation, the reflectance runs from 50 to 53%, a contrast of 3 points.", "The absorption of a small sphere of it in water has no strong, clear peak between 0.5 and 5 eV, but rises to 59 μm² per μm³ by 5 eV. The sphere's plasmon needs ε₁ near −3.5 and a small ε₂.", "From 3.26 eV to 5.59 eV, ε₁ is negative for one polarisation and positive for another, and that is the widest of several such stretches. But to count as hyperbolic it has to be larger in size than ε₂ in both, and no such range is 0.05 eV wide. Within that stretch it comes nearest at 4.27 eV, where ε is −1.5 + 9.8i along c and 1.4 + 9.2i along b."]}, "run_times": {"this_property": ["r²SCAN single point with independent-particle optics (11 atoms, 320 k-points, 160-point k-mesh for the optics, 153 bands, k·p interpolation between the k-points): 49 s on 16 vCPUs (AMD EPYC)."]}}